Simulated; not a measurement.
{"formula": "Sr2ScSbO6", "space_group": "P2_1/c", "property": "point defect", "of": {"defect": "Tm on Sr's site"}, "method": {"name": "HSE06 supercell at one k-point, with the atoms held where r²SCAN left them after a search in PBEsol, and corrected for its size, with the 4f electrons of Tm held in the core, as many as Tm³⁺ has", "program": "VASP 6.6.1, with our DFT code for the band gap and the permittivities, and pydefect 0.10.1 for the correction", "known_error": "This sort of defect wasn't checked systematically, but donors' levels deeper than 0.1 eV were 0.3 eV from measured ones on average, and anion vacancies' 0.5 eV; any level at which the 4f shell of Tm gains or loses an electron is missing, and so is any charge that needs one."}, "notes": ["Charges from +1 to −1 were calculated, in a supercell of 80 atoms whose images lie 11.4 Å apart. There, at one mean-value k-point, away from Γ, VASP relaxed eleven defect structures with PBEsol, and then, with r²SCAN, the best at each charge that the defect held. A relaxation stops, often at its first step in the second functional, once it is predicted to gain under 4 meV more in the first or 8 meV in the second, and that gain is counted. One that runs out of steps may have up to 50 meV left. The size correction (after Kumagai and Oba) uses a static permittivity of 18 to 21 by axis.", "VASP then ran HSE06 on four of the defect's structures and on the perfect cell, with the atoms held. Those are the states that were stable in r²SCAN or might become so, and the hybrid hasn't tested any other charge. The valence-band top is the perfect cell's highest level, moved by r²SCAN's step from its k-point to the true top, and the gap of 5.7 eV is HSE06's by our DFT code. These values leave out spin–orbit coupling, which hardly changes the ground state's gap.", "The 4f electrons of Tm are held in the core, so any band edge, level or trapping that they would bring is left out.", "This Tm has its usual valence at a charge of +1, so at −1 the last electrons may be trapped on the host's atoms beside it. Only the nearest neighbours are listed, so longer bonds may be left out.", "The remaining notes are on the crystal's structure and ground state.", "The gap in r²SCAN is typically 20 to 30% too narrow, by our tests."], "caution": "Some of these results are doubtful; see the notes after them.", "values": {"host_band_gap_eV": 5.71, "stable_charges": [1, -1], "transition_levels": [{"charges": "+1/-1", "above_valence_band_eV": 4.57, "below_conduction_band_eV": 1.13}]}, "structure": {"cell": {"a": 5.7, "b": 5.689, "c": 9.848, "beta": 125.3}, "sites": [["Sr", "4e", 0.254, 0.0167, 0.7503], ["Sc", "2a", 0, 0, 0], ["Sb", "2d", 0.5, 0, 0.5], ["O", "4e", 0.2001, 0.0074, 0.2568], ["O", "4e", 0.2641, 0.7212, 0.0296], ["O", "4e", 0.3098, 0.2333, 0.0297]], "relaxed_in": "r²SCAN", "starting_structure": "a calculated one from the Materials Project"}, "ground_state": {"method": "r²SCAN", "program": "our DFT code", "energy_above_hull_meV_per_atom": 0, "magnetic_order": "none"}, "notes_on_the_results": {"notes": ["As the Fermi level rises through the gap, the defect's charge goes from +1 to −1. (+1/−1) lies 4.57 eV above the valence-band top and 1.13 eV below the conduction-band bottom. It takes more than one electron at once (negative U), and there the charge 0 lies 0.44 eV higher.", "Counting from the valence-band top, the study from r²SCAN's energies, in the same gap, has (+1/−1) at 4.56 eV.", "At a charge of +1, it has 8 O at 2.36 to 2.77 Å, where Sr had 9 O at 2.55 to 3.00 Å (of which 1 O is now 3.34 Å away). At a charge of −1, it has 7 O at 2.08 to 2.62 Å, where Sr had 9 O at 2.55 to 3.00 Å (of which 2 O are now 3.09 to 3.38 Å away), and lies 0.3 Å off the site, and one O atom has moved 0.8 Å towards the defect's site.", "HSE06 often makes so wide a gap too narrow, by a few tenths of an eV or, in the widest, by over 2 eV, so levels may lie further from one edge or both than is given, and one just inside the true gap may be missed."]}, "run_times": {"this_property": ["Our DFT code, r²SCAN single point (20 atoms, 36 k-points): 11 s on 4 vCPUs (Intel Xeon 6975P-C).", "Our DFT code, HSE06 single point with band energies (20 atoms, 24 k-points, bands at 3 k-points): 95 s on 16 vCPUs (Intel Xeon).", "Our DFT code, r²SCAN single point with band energies (20 atoms, 80 k-points, bands at 4 k-points): 30 s on 4 vCPUs (Intel Xeon).", "Our DFT code, r²SCAN DFPT Γ-point phonons, permittivity and Born charges with their ground state (20 atoms, 36 k-points, further k-points of its own for the field's response): 43 s on 16 vCPUs (AMD EPYC).", "pydefect, finite-size charge corrections, 20 runs: 2 to 3 s each on 4 vCPUs, summing to 43 s.", "Its runs, timed or not, include those on the perfect crystal, and the semilocal search for the defect's structures."]}}